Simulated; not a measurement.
{"formula": "Ba2GeBi2", "space_group": "P2_1/c", "property": "Bader charges", "method": {"name": "r²SCAN+rVV10, with Bader's analysis of the density", "program": "our DFT code", "known_error": "In our tests on over 100 crystals, our DFT code's and VASP's mean charges of an element differed by 0.01 e in the median, and by about 0.3 e at most, in perchlorates, where our DFT code's match a calculation with all the electrons."}, "notes": ["Sites are numbered by element in the order of the structure's list, and are given only where an element's atoms differ by 0.05 e or more.", "A Bader charge is not an oxidation state: in a salt it's usually smaller, and in an alloy it also counts how the atoms share the space.", "Our own script averages the atoms' charges, and gives any maximum of the density on a bond between two like atoms of a non-metal or metalloid to those atoms.", "The values leave out spin–orbit coupling.", "The remaining notes are on the crystal's structure and ground state.", "The ground state's two gaps alone don't show whether spin–orbit coupling has inverted the bands.", "Without spin–orbit coupling, the gap in r²SCAN+rVV10 of a compound of Pb, Bi or Po can be far wider than the real one, as it is in PbTe and Bi₂Te₃.", "With spin–orbit coupling a gap in r²SCAN+rVV10 is usually too narrow, unless the bands are inverted, so it needn't be nearer the real one than the gap without."], "structure": {"cell": {"a": 9.378, "b": 10.249, "c": 8.184, "beta": 106.06}, "sites": [["Ba", "4e", 0.0119, 0.1401, 0.255], ["Ba", "4e", 0.4886, 0.1631, 0.1141], ["Ge", "4e", 0.3706, 0.5338, 0.977], ["Bi", "4e", 0.2385, 0.0992, 0.6817], ["Bi", "4e", 0.2427, 0.6056, 0.6527]], "relaxed_in": "r²SCAN+rVV10", "starting_structure": "a guess, made by putting other elements into another crystal's structure, and relaxing or resizing it with learned potentials"}, "values": {"mean_charges_e": {"Ba": 1.27, "Ge": -0.34, "Bi": -1.1}, "charges_of_unlike_sites_e": {"Bi1": -1.12, "Bi2": -1.07}, "mean_basin_volumes_Å3": {"Ba": 30.5, "Ge": 27.7, "Bi": 50.2}}, "ground_state": {"method": "r²SCAN+rVV10", "program": "our DFT code", "energy_above_hull_meV_per_atom": 31, "magnetic_order": "none"}, "run_times": {"this_property": ["Our DFT code, r²SCAN+rVV10 single point with Bader charges (20 atoms, 60 k-points): 31 s on 16 vCPUs (AMD EPYC)."]}}